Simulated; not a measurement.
{"formula": "KLaP4O12", "space_group": "P2_1", "property": "large polarons", "method": {"name": "r²SCAN, by Fröhlich's model and Feynman's solution of it, from the band masses, the Born charges and the vibrations at Γ", "program": "dft", "known_error": "In our tests on six simple semiconductors and halides, the electrons' coupling lay within 20% of the value that follows from measurements in five (listed by Devreese, arXiv:cond-mat/0004497) and was half of it in CuCl (whose measured phonon we took from memory), and holes, edges of d or f bands and compounds of Pb, Bi or Po weren't tested."}, "notes": ["Masses are in electron masses, at the polar phonons' energy from each band edge, and α is the Fröhlich coupling. The model leaves out short-range forces, which can trap a carrier whatever its α.", "Here k is in the reciprocal vectors of the cell that is given.", "The remaining notes are on the crystal's structure and ground state.", "The gap in r²SCAN is typically 20 to 30% too narrow, by our tests."], "structure": {"cell": {"a": 7.335, "b": 8.585, "c": 8.104, "beta": 92.06}, "sites": [["K", "2a", 0.2298, 0.0104, 0.2798], ["La", "2a", 0.2661, 0.693, 0.758], ["P", "2a", 0.0674, 0.0705, 0.899], ["P", "2a", 0.1236, 0.4397, 0.3954], ["P", "2a", 0.3969, 0.2686, 0.8922], ["P", "2a", 0.4979, 0.0457, 0.6195], ["O", "2a", 0.0413, 0.2869, 0.3491], ["O", "2a", 0.0468, 0.5727, 0.2724], ["O", "2a", 0.0582, 0.6045, 0.9649], ["O", "2a", 0.1091, 0.4982, 0.5672], ["O", "2a", 0.1855, 0.9311, 0.9248], ["O", "2a", 0.1873, 0.2224, 0.8641], ["O", "2a", 0.3326, 0.4323, 0.3467], ["O", "2a", 0.3299, 0.9481, 0.6113], ["O", "2a", 0.4186, 0.4266, 0.8206], ["O", "2a", 0.4556, 0.2387, 0.0676], ["O", "2a", 0.4708, 0.6475, 0.5258], ["O", "2a", 0.491, 0.6456, 0.2144]], "relaxed_in": "r²SCAN", "starting_structure": "a calculated one from the Materials Project"}, "values": {"electron_frohlich_coupling": null, "electron_polaron_binding_meV": null, "electron_polaron_mass_m_e": null, "hole_frohlich_coupling": 9.19, "hole_polaron_binding_meV": null, "hole_polaron_mass_m_e": null, "mean_longitudinal_polar_phonon_meV": 56}, "ground_state": {"method": "r²SCAN", "program": "dft", "energy_above_hull_meV_per_atom": 0, "magnetic_order": "none"}, "notes_on_the_results": {"notes": ["ε∞ is 2.56 and ε₀ is 6.79, and 1/ε∞ − 1/ε₀, as a mean over directions, is 0.243. The longitudinal polar modes that screen most lie between 22 and 161 meV. One mean stands for them only roughly.", "Electrons, at Γ: their bands are flat in some direction, so they have no mass, and the model doesn't apply.", "Holes, at the zone-boundary point k = (0.5, 0, −0.5): the conductivity mass is 4.8, and α uses ⟨√m⟩² = 5.1, over 2 bands. Summed over the polar modes, α is 9.19, and with a mean phonon of 56 meV the length √(ħ/2mω) is 3.6 Å. The polaron is bound by 669 meV, and its mass is 1300. With the band's anisotropy, the coupling is taken to add to the polaron's mass as α = 11.91 would in a round band. The bands' mixing, which is left out, would make the polaron heavier. By direction and band, the masses run from about 2.3 to 29 or more, so one mass stands for them only roughly. The polaron's binding and mass count as no value, since so strongly coupled a carrier may well trap itself and hop, which a large polaron's model doesn't describe."]}, "run_times": {"this_property": ["r²SCAN DFPT Γ-point phonons, permittivity and Born charges with their ground state (36 atoms, 3×3×3 k-mesh, further k-points of its own for the field's response): 1.8 min on 16 vCPUs (AMD EPYC).", "r²SCAN single point with band energies, 2 runs (36 atoms, 3×3×3 k-mesh, bands at 105 k-points): 34 s each on 16 vCPUs (AMD EPYC).", "Together these used 47 vCPU-minutes."]}}